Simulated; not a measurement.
{"formula": "FeRuO4", "space_group": "I4_1md", "property": "Mössbauer parameters", "of": {"nucleus": "99Ru"}, "method": {"name": "r²SCAN", "program": "dft", "known_error": "In our tests its isomer shifts missed 11 measured ones by 0.06 mm/s on average, of a range of 1.9."}, "notes": ["The parameters are for atoms at rest. Velocities are for the γ ray of 89.4 keV. They are calculated without the U, on the structure and in the magnetic order that r²SCAN+U gave. The coupling is eQVzz, for the excited level's tabulated quadrupole moment Q of +231 mb (Stone, IAEA, INDC(NDS)-0833, 2021).", "The hyperfine field rests on the calculated magnetic order, leaves out its orbital and dipolar parts, which can be as large, and isn't given as a value. In our tests on two oxides, with parallel spins, it was 0.9 and 2.9 times the measured one.", "The isomer shift is against Ru metal, from the density at the nucleus by a straight line that is fitted to the measured shifts of 11 sites. Four of those are complex ions, which we calculated in salts of our own choice. We haven't compared this nucleus's calculated couplings with measured ones.", "The gradients are those of the magnetic state, whose order, uneven filling of the orbitals or slight distortion can give a site a gradient or an asymmetry that the structure's symmetry forbids.", "The gradient at Ru depends on how its open d shell is filled, which spin–orbit coupling, left out here, can change. In our tests on four salts of Fe with nearly degenerate d orbitals, the splittings were mostly 1.6 to 3 times too large.", "The remaining notes are on the crystal's structure and ground state.", "r²SCAN+U can choose the wrong magnetic order, or give one to a crystal that really has none."], "caution": "The crystal's structure or ground state is in some doubt; see the notes after the results.", "structure": {"cell": {"a": 6.468, "c": 6.033}, "sites": [["Fe", "4a", 0, 0, 0], ["Ru", "4a", 0, 0, 0.4877], ["O", "8b", 0, 0.1981, 0.2525], ["O", "8b", 0, 0.1974, 0.7339]], "relaxed_in": "r²SCAN+U (U = 2.5 eV on Fe)", "starting_structure": "a calculated one from the Alexandria database"}, "values": {"sites": {"Ru": {"isomer_shift_mm_per_s": 0.02, "quadrupole_coupling_mm_per_s": -0.27, "Vzz_1e21_V_per_m2": -3.43, "asymmetry": 0.29, "Vzz_axis": "along c", "contact_hyperfine_field_T": null}}}, "ground_state": {"method": "r²SCAN+U", "program": "dft", "energy_above_hull_meV_per_atom": 0, "magnetic_order": "antiferromagnetic"}, "notes_on_the_results": {"notes": ["At Ru the calculation gives a contact hyperfine field of size 43.3 T.", "By Löwdin's projections, Ru's d orbitals hold 5.97 electrons, and dxy + dx²−y² − (dxz + dyz)/2 − dz² is +0.02, with z along the axis of Vzz. These counts move charge from anions to cations, so they compare only between sites with like neighbours, and to about 0.03 electron. A positive imbalance makes Vzz more positive, but uneven p orbitals, which aren't counted, often outweigh it.", "The remaining notes are on the crystal's structure and ground state.", "The electrons with a U may settle in several states, and this is the lowest that a search found in this cell.", "The crystal has moments on Ru, which has no U, and in our tests on such compounds the gap in r²SCAN+U was typically a third of HSE06's.", "The ground state leaves out spin–orbit coupling, which is strong on Ru, and can change or remove the moments, and with them the order and any gap."]}, "run_times": {"this_property": ["r²SCAN single point, 3 runs (12 atoms, spin-polarised): from 29 s (72 k-points) to 1.8 min (7×7×7 k-mesh) on 4 vCPUs (AMD EPYC), summing to 3.9 min.", "r²SCAN single point with electric field gradients (12 atoms, 7×7×7 k-mesh, spin-polarised): 94 s on 4 vCPUs (AMD EPYC).", "Together these used 22 vCPU-minutes."]}}